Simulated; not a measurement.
{"formula": "Rb2KAt3", "space_group": "P-3m1", "property": "spin–orbit splittings at the band edges", "method": {"name": "r²SCAN with spin–orbit coupling", "program": "dft", "known_error": "In our tests on 11 semiconductors with no atom heavier than tellurium, r²SCAN's split-off energies were typically 5% under the measured ones (in Carrier and Wei, arXiv:cond-mat/0403409), while its gaps are usually too narrow, and its spin splittings have had only one test against measurement (Sakano et al., arXiv:1205.3005)."}, "notes": ["The bands, and so the gap, were made self-consistent with spin–orbit coupling, with no atom moved.", "The crystal has an inversion, which with time reversal keeps every level twofold, so no band's spins are split.", "The remaining notes are on the crystal's structure and ground state.", "Nearly all the compounds of At from which the hull is built are copies of like elements' compounds, so a missing competing phase is likelier than usual.", "Spin–orbit coupling, left out unless a result names it, is strong in At. In our r²SCAN tests it raised four astatides' formation energies by 0.2 eV per At atom, lowered KAtF₄'s by as much, and narrowed the astatides' gaps by up to 0.9 eV.", "The gap in r²SCAN+rVV10 is typically 20 to 30% too narrow, by our tests.", "With spin–orbit coupling a gap in r²SCAN+rVV10 is usually too narrow, so it needn't be nearer the real one than the gap without."], "caution": "Some of these results are doubtful; see the notes after them.", "values": {"r²SCAN_gap_without_the_coupling_eV": 3.63, "r²SCAN_gap_with_the_coupling_eV": 2.79, "valence_top_at": "Γ", "conduction_bottom_at": "Γ", "valence_spin_splitting_meV": 0, "valence_spin_splitting_coefficient_α_eV_Å": 0, "conduction_spin_splitting_meV": 0, "conduction_spin_splitting_coefficient_α_eV_Å": 0}, "structure": {"cell": {"a": 5.209, "c": 12.79}, "sites": [["Rb", "2d", "1/3", "2/3", 0.3284], ["K", "1a", 0, 0, 0], ["At", "1b", 0, 0, 0.5], ["At", "2d", "1/3", "2/3", 0.8435]], "relaxed_in": "r²SCAN+rVV10", "starting_structure": "a guess, made by putting other elements into another crystal's structure, with its cell estimated from like compounds, by learned potentials and a fit to DFT's volumes"}, "ground_state": {"method": "r²SCAN+rVV10", "program": "dft", "energy_above_hull_meV_per_atom": 1, "magnetic_order": "none"}, "notes_on_the_results": {"notes": ["Without the coupling, the valence edge at Γ has three levels within 4.6 meV. With it, the second pair of levels there lies 2.7 meV lower than the first, and the third 337 meV lower. The closest fit to one threefold level has a split-off energy of 336 meV. That doesn't count as a value, since without the coupling another level lies only 270 meV beyond them, and may be among those pairs.", "Without the coupling, the conduction edge isn't a threefold level that lies clear of the other bands, so it gets no split-off energy."]}, "run_times": {"this_property": ["r²SCAN single point, 2 runs (6 atoms): 6 s (144 k-points) and 7 s (36 k-points) on 4 vCPUs.", "r²SCAN single point with band energies, 2 runs (6 atoms, 36 k-points): 5 s (bands at 3 k-points) and 9 s (bands at 51 k-points) on 4 vCPUs (AMD EPYC).", "r²SCAN+SOC single point with band energies (6 atoms, 36 k-points, with a search for the band edges over many further k-points): 31 s on 16 vCPUs (AMD EPYC).", "Together these used 10 vCPU-minutes."]}}